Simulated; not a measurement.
{"material": "amorphous SiO₂/largely crystalline HfO₂ with an oxide layer of 50% Pm and 50% Sm, at 10.9×10¹⁴ cations/cm²", "family": "thinner and thicker dipole layers between amorphous silica and largely crystalline hafnia", "design": {"dopant": "Pm", "codopant": "Sm", "share": 50, "cations": 12}, "added_cations_1e14_per_cm2": {"Pm": 5.44, "Sm": 5.44}, "method": "Learned potentials made this structure. NEP89 quenched the two films, and PET-MAD relaxed them, and then, with every mass set to 25 u, melted the middle of the stack at 5000 K, held it at 3200 K for 4.5 ps, cooled it to 1400 K in 9 ps and then to 100 K, and relaxed it. r²SCAN in our DFT code at 500 eV (PAW, Γ point, dipole correction) then relaxed it for up to 12 steps, towards 0.12 eV/Å. Atoms tagged 0 stayed where the potentials put them, and those tagged 2 moved as one body. The undoped stacks' and crystalline oxides' values were calculated beforehand in our DFT code, with the same PAW files. A threshold shift is the vacuum step of a blank, which is the same stack with a layer of HfO₂, less this stack's. The learned potential is poor for open 4f shells, so it melted La in place of Pm, and only the DFT relaxation tells the two apart. There Pm is trivalent, with its 4f electrons held in the core, so their levels are left out of the gap. The learned potential is poor for open 4f shells, so it melted Y in place of Sm, and only the DFT relaxation tells the two apart. There Sm is trivalent, with its 4f electrons held in the core, so their levels are left out of the gap. The blank's layer has as many cations as this one. What HSE06 adds to the blank is taken from a blank with eight. No cell was tested for whether bonds still join the silica to the hafnia.", "check_against_measurements": "At this dose the method failed its check. With La, Al and Y, mean shifts from the blank were 0.37 V off, where predicting no shift gives 0.29, though the three came out in the measured order. From the stack with no layer, which wasn't the check's zero, they were 0.20 V off. The measured values were interpolated or scaled from other doses, and the other elements and quantities are unchecked at this one. No measured shift was compared for Pm. No measured shift was compared for Sm.", "limits": "There is no silicon channel, gate metal or fixed charge, and the layer was put at the interface by hand. The potentials have no explicit long-range electrostatics. PET-MAD's energies favour large dipoles more than r²SCAN's do, so it probably exaggerates differences between layers. The slab's free faces can set its gap. The melt's height is fixed by an assumed volume for each oxide, which the added thickness mostly repeats.", "note": "This is one small glass. Its step scatters from glass to glass by 0.6 to 1.2 V, depending on the layer, so only the mean of many is a prediction. A state's shares are as our DFT code divides it among the atoms, and another division would give other shares.", "caution": "Some of these results are doubtful; see the notes after them.", "zero_of_the_shifts": "The blank only adds HfO₂ to HfO₂, which should shift nothing, yet its vacuum step lies 0.41 ± 0.05 V from that of the stack with no layer, for an unknown cause. So the zero of these shifts is unsure by about that much, and those from the blank were mostly more negative than the measured ones.", "threshold_shift_of_all_cells_V": {"mean": -0.766, "standard_error": 0.071, "cells": 128, "mean_from_the_stack_with_no_layer": -0.356}, "r2SCAN": {"vacuum_step_hafnia_less_silica_eV": -0.924, "slab_gap_eV": 4.188, "highest_filled_state_shares": {"O": 0.93, "Si": 0.0, "Hf": 0.02, "Sm": 0.03, "Pm": 0.02}, "lowest_empty_state_shares": {"O": 0.44, "Si": 0.01, "Hf": 0.52, "Sm": 0.01, "Pm": 0.02}, "threshold_shift_V": -0.824, "largest_force_left_eV_per_angstrom": 0.118, "dopants": {"Pm": {"effective_coordination_number": 5.47, "oxygen_bond_angstrom": 2.379, "share_of_its_oxygens_on_Si": 0.5, "share_of_its_oxygens_on_Hf": 0.31}, "Sm": {"effective_coordination_number": 5.54, "oxygen_bond_angstrom": 2.341, "share_of_its_oxygens_on_Si": 0.33, "share_of_its_oxygens_on_Hf": 0.42}}, "Si_O_Si_bridges": 41, "oxygens_on_one_Si": 14, "O_O_bonds": 0}, "structure_from_the_learned_potentials": {"cell_angstrom": [10.5, 10.5, 31.0], "elements": "O Si O O O Si Si Si Si O O Si O O O O Si O O O O O O Si O Si O O O O O Si O O O O Si O O Si O O Si O Si Si O O O Si Si Si Si O Si Si O Si O O O Si Si O O O O O O O O O O Hf O O O Hf Hf Hf O O O Hf O O O O Hf Hf Hf Hf O Hf Hf O O O O O Hf Hf O O O Hf Hf Hf O O O O O O O Hf O O O O O O O Hf O O Hf Hf Hf O O Hf O O O O Hf O O O O O O Hf Sm O Pm Sm O Sm O O O O Pm Sm O O O Sm O O Pm O Sm Pm O O Pm O Pm O O O", "tags": "100111011111110000011000110101110111101010111000010100011101000001110001222211122121211111112122112221212221222211121112211212122111221122112212111111111111111111111111111111", "positions_angstrom": [[2.03, 1.917, 14.514], [4.524, 10.298, 5.933], [1.972, 4.996, 6.479], [3.198, 0.226, 9.606], [1.7, 4.929, 10.666], [3.303, 1.164, 17.726], [3.104, 3.962, 7.049], [8.453, 1.264, 16.172], [5.306, 9.406, 11.448], [0.734, 8.556, 10.504], [8.153, 6.695, 13.082], [0.518, 8.6, 12.129], [3.233, 1.426, 19.347], [7.199, 2.925, 10.523], [4.598, 0.019, 7.571], [3.506, 0.895, 5.27], [0.924, 6.164, 6.944], [7.426, 4.479, 6.326], [9.435, 8.549, 8.643], [0.024, 4.403, 12.519], [6.877, 9.65, 11.87], [1.912, 10.171, 6.875], [0.801, 6.593, 8.513], [9.848, 1.529, 6.277], [8.227, 10.092, 16.184], [7.351, 5.531, 12.365], [3.828, 8.836, 5.709], [8.32, 1.342, 12.227], [4.62, 3.964, 6.382], [4.464, 0.209, 17.133], [4.177, 5.452, 10.825], [10.422, 7.531, 9.492], [3.237, 8.404, 8.228], [5.862, 2.287, 12.965], [3.337, 6.239, 13.34], [4.752, 7.973, 12.028], [3.208, 1.162, 10.928], [7.57, 10.186, 7.526], [7.774, 4.006, 12.82], [2.565, 8.672, 6.753], [9.48, 9.397, 12.301], [9.697, 3.078, 6.684], [7.177, 2.618, 12.15], [5.774, 5.764, 12.896], [4.402, 6.334, 12.154], [2.15, 1.126, 6.153], [9.974, 0.565, 7.59], [9.91, 5.659, 6.56], [6.497, 2.114, 6.913], [3.149, 4.362, 10.137], [7.138, 0.727, 6.343], [8.327, 10.34, 11.529], [8.919, 4.444, 7.032], [8.658, 4.427, 8.65], [4.135, 9.626, 8.856], [7.315, 4.286, 9.615], [5.325, 9.184, 9.832], [0.426, 5.568, 11.523], [6.092, 4.233, 8.528], [1.801, 1.163, 11.649], [2.488, 2.455, 7.049], [8.942, 10.105, 8.408], [6.124, 3.7, 6.985], [1.508, 7.546, 6.27], [8.492, 1.073, 5.498], [7.242, 5.495, 10.714], [8.645, 0.071, 9.96], [9.884, 6.329, 10.479], [3.309, 4.565, 8.514], [6.03, 0.002, 5.397], [0.724, 1.404, 5.42], [3.508, 2.788, 10.559], [3.602, 2.745, 23.912], [5.352, 3.862, 24.194], [0.105, 5.272, 23.712], [5.345, 5.233, 25.662], [1.49, 7.76, 18.187], [7.081, 0.269, 21.391], [7.174, 5.381, 21.636], [7.105, 1.279, 25.303], [7.102, 0.022, 23.721], [0.249, 1.542, 19.752], [1.851, 10.483, 25.675], [5.644, 2.977, 20.04], [7.099, 7.996, 23.904], [5.347, 9.357, 22.014], [1.824, 9.272, 21.956], [8.826, 6.638, 21.852], [1.878, 8.135, 20.086], [3.597, 0.162, 21.514], [10.391, 5.256, 21.7], [1.741, 2.887, 20.213], [3.59, 5.273, 23.712], [8.884, 2.605, 19.4], [8.856, 3.861, 24.196], [8.849, 5.236, 25.663], [5.358, 6.553, 21.749], [9.084, 7.439, 18.38], [8.857, 10.483, 25.673], [5.352, 10.484, 25.676], [5.35, 9.114, 24.203], [3.768, 5.245, 21.627], [3.599, 0.021, 23.719], [3.664, 9.255, 20.03], [0.104, 2.746, 23.914], [3.596, 6.524, 25.297], [1.852, 3.863, 24.2], [0.06, 0.278, 21.451], [0.104, 0.023, 23.715], [0.098, 7.997, 23.907], [5.356, 2.426, 25.723], [1.844, 7.676, 25.727], [8.805, 4.146, 22.223], [5.446, 4.039, 21.989], [5.608, 4.292, 18.455], [3.603, 1.276, 25.303], [3.284, 6.633, 20.24], [4.876, 5.106, 15.92], [7.089, 9.241, 20.017], [1.855, 2.426, 25.73], [5.35, 7.673, 25.725], [1.65, 3.923, 18.447], [7.143, 6.678, 20.009], [7.097, 6.526, 25.292], [10.362, 3.976, 20.183], [7.095, 5.272, 23.708], [5.355, 7.978, 20.281], [8.85, 9.114, 24.199], [0.104, 1.275, 25.303], [0.016, 9.338, 19.947], [8.812, 1.379, 21.323], [8.821, 7.997, 20.356], [7.106, 2.747, 23.909], [8.846, 7.676, 25.724], [5.254, 1.354, 21.409], [1.824, 4.329, 21.961], [1.848, 9.114, 24.2], [3.598, 7.997, 23.913], [1.916, 1.373, 21.694], [3.668, 3.849, 20.184], [1.849, 5.234, 25.674], [8.853, 2.426, 25.73], [8.857, 9.408, 21.992], [0.098, 6.528, 25.297], [6.15, 9.357, 17.009], [4.342, 0.198, 11.834], [3.591, 5.146, 17.88], [4.975, 7.031, 14.915], [5.411, 9.226, 14.96], [1.449, 6.795, 14.7], [1.482, 9.216, 13.227], [0.64, 6.95, 12.5], [7.032, 7.284, 16.033], [7.002, 1.519, 19.538], [0.319, 2.135, 12.997], [7.163, 5.906, 17.898], [7.022, 1.976, 16.017], [1.89, 0.529, 17.118], [3.51, 2.622, 16.954], [0.127, 5.687, 18.214], [7.398, 3.921, 20.248], [9.21, 1.557, 17.618], [0.97, 2.773, 16.386], [1.174, 5.23, 16.204], [8.34, 8.25, 14.599], [3.166, 10.113, 14.778], [5.391, 7.595, 18.268], [10.255, 8.033, 15.468], [5.211, 2.962, 15.174], [8.877, 4.388, 18.002], [10.498, 9.381, 17.407], [0.416, 6.716, 20.414], [9.615, 1.669, 15.094], [3.046, 7.951, 15.514]]}, "structure_after_r2SCAN": {"cell_angstrom": [10.5, 10.5, 31.0], "elements": "O Si O O O Si Si Si Si O O Si O O O O Si O O O O O O Si O Si O O O O O Si O O O O Si O O Si O O Si O Si Si O O O Si Si Si Si O Si Si O Si O O O Si Si O O O O O O O O O O Hf O O O Hf Hf Hf O O O Hf O O O O Hf Hf Hf Hf O Hf Hf O O O O O Hf Hf O O O Hf Hf Hf O O O O O O O Hf O O O O O O O Hf O O Hf Hf Hf O O Hf O O O O Hf O O O O O O Hf Sm O Pm Sm O Sm O O O O Pm Sm O O O Sm O O Pm O Sm Pm O O Pm O Pm O O O", "tags": "100111011111110000011000110101110111101010111000010100011101000001110001222211122121211111112122112221212221222211121112211212122111221122112212111111111111111111111111111111", "positions_angstrom": [[2.06, 2.057, 14.256], [4.524, 10.298, 5.933], [1.972, 4.996, 6.479], [3.225, 0.25, 9.59], [1.797, 5.026, 10.677], [3.41, 1.478, 17.372], [3.104, 3.962, 7.049], [8.735, 1.485, 15.967], [5.4, 9.496, 11.435], [0.844, 8.664, 10.349], [8.263, 6.825, 12.9], [0.704, 8.812, 11.971], [3.511, 1.74, 18.988], [7.157, 2.977, 10.561], [4.598, 0.019, 7.571], [3.506, 0.895, 5.27], [0.924, 6.164, 6.944], [7.426, 4.479, 6.326], [9.435, 8.549, 8.643], [0.221, 4.631, 12.629], [6.979, 9.793, 11.793], [1.912, 10.171, 6.875], [0.801, 6.593, 8.513], [9.848, 1.529, 6.277], [8.649, 10.322, 15.934], [7.483, 5.62, 12.25], [3.828, 8.836, 5.709], [8.438, 1.466, 12.198], [4.62, 3.964, 6.382], [4.579, 0.65, 16.618], [4.304, 5.52, 10.71], [10.464, 7.575, 9.476], [3.237, 8.404, 8.228], [6.035, 2.46, 13.14], [3.468, 6.285, 13.197], [4.938, 8.034, 12.033], [3.214, 1.235, 10.869], [7.57, 10.186, 7.526], [7.988, 4.124, 12.715], [2.565, 8.672, 6.753], [9.637, 9.568, 12.162], [9.697, 3.078, 6.684], [7.276, 2.732, 12.2], [5.914, 5.784, 12.779], [4.557, 6.365, 12.055], [2.15, 1.126, 6.153], [9.974, 0.565, 7.59], [9.91, 5.659, 6.56], [6.497, 2.114, 6.913], [3.222, 4.423, 10.133], [7.138, 0.727, 6.343], [8.425, 10.489, 11.471], [8.919, 4.444, 7.032], [8.658, 4.427, 8.65], [4.135, 9.626, 8.856], [7.315, 4.301, 9.603], [5.345, 9.23, 9.827], [0.566, 5.73, 11.548], [6.092, 4.233, 8.528], [1.762, 1.263, 11.468], [2.488, 2.455, 7.049], [8.942, 10.105, 8.408], [6.124, 3.7, 6.985], [1.508, 7.546, 6.27], [8.492, 1.073, 5.498], [7.312, 5.57, 10.612], [8.687, 0.189, 9.902], [9.963, 6.406, 10.51], [3.309, 4.565, 8.514], [6.03, 0.002, 5.397], [0.724, 1.404, 5.42], [3.585, 2.85, 10.555], [3.774, 3.019, 23.521], [5.524, 4.136, 23.803], [0.277, 5.546, 23.321], [5.517, 5.507, 25.272], [1.708, 8.032, 17.797], [7.281, 0.534, 21.031], [7.327, 5.652, 21.238], [7.277, 1.553, 24.912], [7.274, 0.296, 23.33], [0.418, 1.868, 19.508], [2.023, 10.756, 25.284], [5.792, 3.169, 19.666], [7.271, 8.27, 23.513], [5.522, 9.607, 21.633], [2.015, 9.534, 21.578], [8.983, 6.908, 21.432], [2.077, 8.419, 19.679], [3.788, 0.411, 21.145], [10.547, 5.559, 21.323], [1.923, 3.162, 19.914], [3.762, 5.547, 23.321], [9.068, 2.902, 19.06], [9.027, 4.134, 23.805], [9.02, 5.509, 25.272], [5.526, 6.824, 21.378], [9.292, 7.772, 18.046], [9.029, 10.757, 25.282], [5.524, 10.757, 25.285], [5.521, 9.387, 23.812], [3.95, 5.538, 21.244], [3.771, 0.295, 23.328], [3.846, 9.554, 19.627], [0.276, 3.02, 23.523], [3.767, 6.798, 24.906], [2.024, 4.137, 23.809], [0.243, 0.547, 21.097], [0.276, 0.297, 23.324], [0.27, 8.271, 23.516], [5.528, 2.7, 25.332], [2.016, 7.95, 25.336], [8.955, 4.417, 21.815], [5.608, 4.306, 21.611], [5.71, 4.068, 17.865], [3.775, 1.55, 24.912], [3.476, 6.906, 19.834], [5.26, 5.45, 15.824], [7.252, 9.537, 19.606], [2.027, 2.699, 25.339], [5.522, 7.947, 25.334], [1.788, 4.048, 18.133], [7.278, 6.966, 19.626], [7.269, 6.8, 24.901], [10.503, 4.323, 19.788], [7.267, 5.546, 23.317], [5.517, 8.245, 19.889], [9.022, 9.388, 23.808], [0.276, 1.548, 24.912], [0.207, 9.638, 19.56], [8.986, 1.653, 21.021], [8.969, 8.294, 19.957], [7.278, 3.02, 23.518], [9.017, 7.949, 25.333], [5.444, 1.601, 21.053], [1.999, 4.6, 21.577], [2.02, 9.388, 23.809], [3.77, 8.27, 23.522], [2.137, 1.629, 21.344], [3.873, 4.18, 19.768], [2.021, 5.508, 25.283], [9.025, 2.7, 25.339], [9.027, 9.678, 21.608], [0.27, 6.801, 24.906], [6.408, 9.8, 16.741], [4.375, 0.27, 11.828], [3.687, 5.213, 17.55], [5.234, 7.379, 14.673], [5.726, 9.617, 14.614], [1.727, 7.062, 14.557], [1.707, 9.447, 13.007], [0.793, 7.178, 12.392], [7.252, 7.627, 15.81], [7.232, 1.769, 19.21], [0.412, 2.371, 12.827], [7.198, 6.056, 17.484], [7.21, 1.945, 16.028], [1.971, 0.834, 16.912], [3.525, 2.941, 16.564], [0.288, 5.957, 17.875], [7.482, 4.269, 19.764], [9.569, 1.793, 17.354], [1.112, 2.999, 16.102], [1.616, 5.392, 16.024], [8.582, 8.516, 14.327], [3.449, 10.47, 14.39], [5.517, 7.908, 17.898], [10.466, 8.215, 15.325], [5.526, 3.2, 15.372], [9.046, 4.543, 17.57], [10.702, 9.632, 17.124], [0.646, 7.013, 20.08], [9.728, 2.073, 14.827], [3.317, 8.402, 15.2]]}, "notes_on_the_results": {"known_limit": "Where our DFT code holds a lanthanide's 4f shell in the core, it uses pslibrary's PAW files with an added f projector. That projector was set by agreement with VASP, so a repeat in VASP isn't wholly independent. "}, "run_times": ["melt and quench of 2 cells with the learned potential PET-MAD, 64 runs (174 atoms): 3,325 to 5,804 s each on 4 vCPUs (AMD EPYC, Intel Xeon).", "r²SCAN relaxation in our DFT code, 128 runs (174 atoms): 193 to 1,130 s each on 16 vCPUs (AMD EPYC, Intel Xeon).", "HSE06 single point in our DFT code, 4 runs (174 atoms): 570 to 1,102 s each on 16 vCPUs (AMD EPYC, Intel Xeon)."]}